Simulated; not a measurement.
{"material": "Be on CdS(10-10)", "family": "semiconductors under one contact", "design": {"semiconductor": "CdS", "face": "(10-10)", "contact": "Be"}, "name": "Be on CdS(10-10)", "semiconductor": "CdS", "semiconductor_face": "(10-10)", "contact": "Be", "contact_structure": "hcp", "contact_space_group": "P6_3/mmc", "spin": "none, so any magnetic order is left out", "terminating_element": null, "segregated_element": null, "method": "Periodic cells of alternating semiconductor and contact, each with two interfaces and its own orientation of the contact, which takes the strain. The learned potential PET-MAD chose each cell's endings and arrangement. Our DFT code then relaxed all but the semiconductor's middle in r²SCAN (PAW, 480 eV). A barrier joins r²SCAN's Fermi level to the bulk's HSE06 band edges through the electrostatic potential in that middle, with spin–orbit coupling in the valence edge. It and the interface energy are means of the cell's two interfaces. The interface energy is against the bulk semiconductor and the strained contact, whose strain energy is the learned potential's, at the chemical potentials given, which are in the middle of any range that is left free, and against the pure element for any added atoms. That with no reservoir has each cell at the potentials that favour it least, of those that the two crystals allow. A relaxation has settled once its forces are under 0.12 eV/Å and the next step promises under 0.03 eV, or once they are under 0.35 eV/Å and two steps have gained under 0.03 eV.", "check_against_measurements": {"summary": "The calculated electron barriers were compared with 84 published values, for cleanly laid metals and a few silicides on 16 semiconductors, and their difference between two semiconductors under one contact was 0.42 eV off (root mean square), or 0.38 eV without two partly finished cases. Diamond, SiC, GaN and ZnO were then set aside, as their barriers had been 0.6 to 1.2 eV off in separate checks of changing the contact, and on the other eleven it was 0.30 eV off, against 0.58 eV for predicting none, with barriers that were 0.16 eV too low on average, and nearly 0.4 eV on ZnS, ZnTe and CdTe. The difference between two contacts on one III–V crystal was worse than predicting none, and so was that between two nitrides or other such compounds on Si or Ge. On Ge, counting a later comparison, six of the seven contacts that were calculated under 0.35 eV measure 0.49 to 0.60. The ordered alloys, InAs, GaSb, AlSb, AlP, BP, BAs, BeTe, CdSe, the polar faces of CdS, compound contacts on any of these but Si and Ge, hole barriers, interface energies and the effect of changing the face are unchecked.", "properties": {"electron barrier": {"bar": "missed, with an error in a change of 0.42 eV, against a bar of 0.40 and 1.50 for predicting no change, once two partly finished cases are counted", "least_change_taken_as_resolved": "0.45 eV"}}, "failed": {"a barrier's change between two contacts on one III–V crystal": "an error in a change of 0.22 eV, against a bar of 0.40 and 0.17 for predicting no change", "a barrier's change between two nitrides or other such compounds on Si or Ge": "an error in a change of 0.36 eV, against a bar of 0.40 and 0.26 for predicting no change"}}, "notes": ["with one cell, the barrier is that of the arrangement found, and another search could give a different one", "every interface is clean and at 0 K; the search lets the outer 3 to 4 Å of each crystal mix, which for a reactive metal can take up most or all of the contact, as that may be only 11 Å thick", "the search is short and can miss the lowest arrangement, and the barriers have no image lowering or band bending", "the k-mesh is shifted to leave out the zone's centre, so states at a band's very edge aren't sampled; a negative barrier means that the Fermi level lies in the band, and its size is rough", "VASP supplied the band edges' small steps from the k-mesh to the true extrema, and the spin–orbit shift"], "caution": "Some of these results are doubtful; see the notes after them.", "electron_barrier_eV": -0.22, "hole_barrier_eV": 2.38, "hse06_band_gap_eV": 2.16, "interface_energy_J_per_m2": 0.52, "interface_energy_with_no_reservoir_J_per_m2": 1.44, "values_are": "means over the cells", "cells_without_a_result": 0, "barrier_standard_error_eV": 0.14, "barrier_standard_error_is": "from the 0.14 eV by which such a contact's cells usually scatter", "chemical_potentials_against_the_elements_eV": {"Cd": -0.81, "S": -0.81, "Be": 0.0}, "cells": [{"contact_face": "(10-11)", "contact_strains_percent": [2.5, -0.2], "area_angstrom2": 56.5, "formula": "Be96Cd28S36", "electron_barrier_eV": -0.22, "hole_barrier_eV": 2.38, "interface_energy_J_per_m2": 0.52, "k_mesh": [4, 4, 1], "largest_force_eV_per_angstrom": 0.03, "relaxation_settled": true, "thickest_mixed_layer_angstrom": 0.9, "contact_atoms": 96, "contact_atoms_over_3.6_angstrom_from_the_semiconductors": 65, "structure_from_the_learned_potential": {"lattice_angstrom": [[0.0, 6.778, 0.0], [-8.341, 0.0, 0.0], [-2.736, 0.168, 42.829]], "species": ["Be", "Be", "Be", "Be", "Be", "Be", "Be", "Be", "Be", "Be", "Be", "Be", "Be", "Be", "Be", "Be", "Be", "Be", "Be", "Be", "Be", "Be", "S", "S", "S", "S", "Be", "Be", "S", "Cd", "S", "Cd", "S", "Cd", "S", "Cd", "S", "S", "Cd", "Cd", "Cd", "S", "Cd", "S", "Cd", "S", "Cd", "S", "Cd", "S", "Cd", "S", "Cd", "S", "Cd", "S", "Cd", "S", "Cd", "S", "Cd", "S", "Cd", "S", "Cd", "S", "Cd", "S", "Cd", "S", "Cd", "S", "S", "Cd", "Cd", "S", "Cd", "Cd", "S", "S", "S", "Cd", "Cd", "S", "Be", "Be", "S", "S", "S", "S", "Be", "Be", "Be", "Be", "Be", "Be", "Be", "Be", "Be", "Be", "Be", "Be", "Be", "Be", "Be", "Be", "Be", "Be", "Be", "Be", "Be", "Be", "Be", "Be", "Be", "Be", "Be", "Be", "Be", "Be", "Be", "Be", "Be", "Be", "Be", "Be", "Be", "Be", "Be", "Be", "Be", "Be", "Be", "Be", "Be", "Be", "Be", "Be", "Be", "Be", "Be", "Be", "Be", "Be", "Be", "Be", "Be", "Be", "Be", "Be", "Be", "Be", "Be", "Be", "Be", "Be", "Be", "Be", "Be", "Be"], "cartesian_positions_angstrom": [[-8.174, 4.666, -17.392], [-8.191, 0.235, -17.322], [-4.025, 5.833, -17.274], [-3.992, 3.578, -17.232], [-3.999, 1.366, -17.235], [-8.143, 2.486, -17.213], [-6.248, 3.602, -17.177], [-1.989, 2.465, -17.115], [-2.073, 4.744, -17.103], [-6.271, 1.3, -17.076], [-2.101, 0.234, -16.991], [-6.319, 5.833, -16.957], [-0.715, 5.798, -15.759], [-5.097, 4.682, -15.688], [-5.219, 2.459, -15.664], [-0.841, 1.268, -15.616], [-4.93, 0.212, -15.578], [-1.156, 3.69, -15.49], [-2.909, 5.765, -15.385], [-7.203, 0.347, -15.374], [-3.038, 1.83, -15.352], [-7.314, 4.437, -15.327], [-5.805, 3.603, -14.038], [-2.469, 3.124, -13.834], [-3.918, 6.479, -13.752], [-8.179, 1.186, -13.749], [-0.384, 3.19, -13.411], [-4.057, 4.41, -13.194], [-0.024, 4.114, -11.587], [-0.042, 6.638, -11.588], [-4.155, 4.272, -11.141], [-4.131, 0.041, -11.047], [-6.357, 0.787, -10.267], [-6.323, 3.331, -10.24], [-1.949, 0.823, -10.195], [-2.01, 3.372, -10.147], [-6.276, 4.186, -7.854], [-2.07, 4.202, -7.776], [-6.269, 6.74, -7.813], [-2.06, 6.75, -7.754], [-8.324, 3.381, -6.578], [-8.319, 0.831, -6.62], [-4.191, 3.383, -6.602], [-4.18, 0.819, -6.657], [-4.17, 0.003, -4.214], [-4.17, 4.226, -4.214], [-8.341, 0.003, -4.214], [-8.341, 4.226, -4.214], [-6.256, 3.392, -3.01], [-6.256, 0.837, -3.01], [-2.085, 3.392, -3.01], [-2.085, 0.837, -3.01], [-2.085, 0.003, -0.602], [-2.085, 4.226, -0.602], [-6.256, 0.003, -0.602], [-6.256, 4.226, -0.602], [-4.17, 3.392, 0.602], [-4.17, 0.837, 0.602], [-8.341, 3.392, 0.602], [-8.341, 0.837, 0.602], [-8.341, 0.003, 3.01], [-8.341, 4.226, 3.01], [-4.17, 0.003, 3.01], [-4.17, 4.226, 3.01], [-2.085, 3.392, 4.214], [-2.085, 0.837, 4.214], [-6.256, 3.392, 4.214], [-6.256, 0.837, 4.214], [-6.274, -0.002, 6.604], [-6.272, 4.214, 6.649], [-2.072, -0.036, 6.567], [-2.06, 4.195, 6.645], [-4.146, 0.827, 7.754], [-4.169, 3.377, 7.781], [0.007, 3.356, 7.853], [-0.03, 0.801, 7.828], [-4.075, -0.011, 10.109], [-0.042, 6.678, 10.183], [-4.132, 4.227, 10.217], [-0.004, 4.158, 10.312], [-6.241, 0.903, 11.074], [-2.118, 3.346, 11.422], [-6.182, 3.454, 11.496], [-2.062, 0.795, 11.5], [-6.145, 0.382, 13.04], [-2.598, 0.368, 13.447], [-6.177, 5.136, 13.538], [-4.429, 1.522, 13.632], [-2.232, 4.844, 13.74], [-7.862, 1.472, 13.861], [-1.014, 1.081, 15.242], [-5.055, 4.957, 15.259], [-0.967, 4.382, 15.318], [-5.064, 2.464, 15.336], [-3.133, 1.433, 15.403], [-7.18, 4.912, 15.408], [-3.126, 3.832, 15.475], [-2.885, 5.964, 15.528], [-7.386, 2.628, 15.539], [-7.217, 0.447, 15.572], [-1.833, 2.654, 16.806], [-6.023, 3.76, 16.868], [-6.096, 5.99, 16.935], [-6.088, 1.532, 16.999], [-1.956, 0.396, 17.009], [-0.049, 6.031, 16.974], [-1.937, 4.854, 17.079], [-4.172, 0.381, 17.099], [-8.302, 3.801, 17.122], [-4.1, 4.926, 17.151], [-4.08, 2.6, 17.19], [-0.006, 1.484, 17.212], [-7.038, 2.642, 18.633], [-7.04, 4.906, 18.623], [-2.869, 3.758, 18.651], [-7.04, 0.364, 18.631], [-2.865, 6.026, 18.658], [-2.857, 1.495, 18.65], [-0.941, 2.636, 18.894], [-0.935, 4.9, 18.933], [-5.109, 3.76, 18.894], [-0.94, 0.361, 18.932], [-5.118, 6.032, 18.894], [-5.11, 1.5, 18.936], [-8.0, 3.761, 20.325], [-8.009, 6.023, 20.367], [-3.844, 4.891, 20.353], [-8.003, 1.504, 20.354], [-3.844, 0.37, 20.372], [-3.836, 2.634, 20.338], [-1.907, 3.752, 20.634], [-1.913, 6.022, 20.651], [-6.078, 4.889, 20.628], [-1.909, 1.504, 20.639], [-6.079, 0.37, 20.641], [-6.077, 2.634, 20.636], [-0.632, 4.89, 22.05], [-0.642, 0.367, 22.086], [-4.814, 6.016, 22.079], [-0.631, 2.629, 22.058], [-4.811, 1.5, 22.076], [-4.81, 3.763, 22.058], [-2.882, 4.89, 22.362], [-2.888, 0.368, 22.371], [-7.056, 6.018, 22.37], [-2.874, 2.625, 22.326], [-7.049, 1.497, 22.359], [-7.048, 3.761, 22.337], [-1.592, 6.026, 23.794], [-1.604, 1.502, 23.776], [-5.777, 0.37, 23.802], [-1.608, 3.747, 23.758], [-5.784, 2.624, 23.802], [-5.792, 4.884, 23.8], [-3.852, 6.015, 24.088], [-3.851, 1.515, 24.062], [-8.016, 0.377, 24.093], [-3.858, 3.74, 24.034], [-8.024, 2.622, 24.073], [-8.028, 4.881, 24.054]]}, "structure_relaxed_in_r2scan": {"lattice_angstrom": [[0.0, 6.778, 0.0], [-8.341, 0.0, 0.0], [-2.737, 0.21, 42.842]], "species": ["Be", "Be", "Be", "Be", "Be", "Be", "Be", "Be", "Be", "Be", "Be", "Be", "Be", "Be", "Be", "Be", "Be", "Be", "Be", "Be", "Be", "Be", "S", "S", "S", "S", "Be", "Be", "S", "Cd", "S", "Cd", "S", "Cd", "S", "Cd", "S", "S", "Cd", "Cd", "Cd", "S", "Cd", "S", "Cd", "S", "Cd", "S", "Cd", "S", "Cd", "S", "Cd", "S", "Cd", "S", "Cd", "S", "Cd", "S", "Cd", "S", "Cd", "S", "Cd", "S", "Cd", "S", "Cd", "S", "Cd", "S", "S", "Cd", "Cd", "S", "Cd", "Cd", "S", "S", "S", "Cd", "Cd", "S", "Be", "Be", "S", "S", "S", "S", "Be", "Be", "Be", "Be", "Be", "Be", "Be", "Be", "Be", "Be", "Be", "Be", "Be", "Be", "Be", "Be", "Be", "Be", "Be", "Be", "Be", "Be", "Be", "Be", "Be", "Be", "Be", "Be", "Be", "Be", "Be", "Be", "Be", "Be", "Be", "Be", "Be", "Be", "Be", "Be", "Be", "Be", "Be", "Be", "Be", "Be", "Be", "Be", "Be", "Be", "Be", "Be", "Be", "Be", "Be", "Be", "Be", "Be", "Be", "Be", "Be", "Be", "Be", "Be", "Be", "Be", "Be", "Be", "Be", "Be"], "cartesian_positions_angstrom": [[-8.189, 4.612, -17.372], [-8.179, 0.218, -17.326], [-4.021, 5.8, -17.254], [-3.99, 3.522, -17.207], [-3.99, 1.316, -17.204], [-8.119, 2.445, -17.174], [-6.263, 3.556, -17.163], [-1.947, 2.453, -17.155], [-2.082, 4.715, -17.072], [-6.271, 1.262, -17.043], [-2.071, 0.219, -17.036], [-6.343, 5.796, -16.93], [-0.723, 5.78, -15.795], [-5.092, 4.636, -15.688], [-5.195, 2.434, -15.677], [-0.884, 1.211, -15.589], [-4.957, 0.162, -15.564], [-1.112, 3.673, -15.53], [-2.863, 5.977, -15.375], [-7.23, 0.237, -15.337], [-3.012, 2.129, -15.452], [-7.325, 4.483, -15.301], [-5.79, 3.55, -14.053], [-2.457, 3.135, -13.78], [-3.963, 6.442, -13.73], [-8.175, 1.218, -13.76], [-0.346, 3.23, -13.454], [-4.073, 4.395, -13.164], [-0.018, 4.154, -11.603], [-0.062, 6.684, -11.625], [-4.161, 4.332, -11.091], [-4.134, 0.135, -11.138], [-6.365, 0.82, -10.266], [-6.335, 3.361, -10.262], [-1.957, 0.853, -10.178], [-1.999, 3.399, -10.185], [-6.282, 4.207, -7.842], [-2.065, 4.218, -7.778], [-6.267, 6.758, -7.845], [-2.064, 6.764, -7.774], [-8.327, 3.378, -6.595], [-8.319, 0.832, -6.607], [-4.188, 3.39, -6.63], [-4.182, 0.828, -6.64], [-4.17, 0.003, -4.214], [-4.17, 4.226, -4.214], [-8.341, 0.003, -4.214], [-8.341, 4.226, -4.214], [-6.256, 3.392, -3.01], [-6.256, 0.837, -3.01], [-2.085, 3.392, -3.01], [-2.085, 0.837, -3.01], [-2.085, 0.003, -0.602], [-2.085, 4.226, -0.602], [-6.256, 0.003, -0.602], [-6.256, 4.226, -0.602], [-4.17, 3.392, 0.602], [-4.17, 0.837, 0.602], [-8.341, 3.392, 0.602], [-8.341, 0.837, 0.602], [-8.341, 0.003, 3.01], [-8.341, 4.226, 3.01], [-4.17, 0.003, 3.01], [-4.17, 4.226, 3.01], [-2.085, 3.392, 4.214], [-2.085, 0.837, 4.214], [-6.256, 3.392, 4.214], [-6.256, 0.837, 4.214], [-6.275, -0.012, 6.623], [-6.273, 4.206, 6.637], [-2.07, -0.042, 6.579], [-2.062, 4.193, 6.629], [-4.144, 0.823, 7.746], [-4.167, 3.372, 7.797], [0.004, 3.348, 7.87], [-0.032, 0.796, 7.824], [-4.066, -0.016, 10.13], [-0.048, 6.673, 10.214], [-4.129, 4.22, 10.203], [-0.015, 4.149, 10.301], [-6.236, 0.906, 11.042], [-2.125, 3.342, 11.48], [-6.187, 3.462, 11.525], [-2.065, 0.783, 11.525], [-6.136, 0.412, 13.028], [-2.613, 0.376, 13.486], [-6.172, 5.166, 13.528], [-4.434, 1.568, 13.618], [-2.23, 4.813, 13.737], [-7.839, 1.521, 13.858], [-0.996, 1.096, 15.236], [-5.054, 4.951, 15.25], [-0.975, 4.487, 15.325], [-5.071, 2.408, 15.358], [-3.106, 1.42, 15.416], [-7.174, 4.915, 15.409], [-3.116, 3.825, 15.481], [-2.934, 5.971, 15.543], [-7.344, 2.619, 15.554], [-7.218, 0.459, 15.573], [-1.821, 2.642, 16.788], [-6.01, 3.756, 16.846], [-6.082, 6.003, 16.916], [-6.09, 1.524, 16.992], [-1.955, 0.391, 17.004], [-0.067, 6.031, 16.936], [-1.949, 4.866, 17.083], [-4.18, 0.391, 17.069], [-8.307, 3.803, 17.101], [-4.116, 4.935, 17.141], [-4.061, 2.594, 17.172], [-0.018, 1.483, 17.202], [-7.032, 2.638, 18.614], [-7.044, 4.914, 18.588], [-2.866, 3.753, 18.63], [-7.044, 0.366, 18.605], [-2.877, 6.035, 18.638], [-2.858, 1.499, 18.635], [-0.941, 2.641, 18.876], [-0.94, 4.906, 18.935], [-5.105, 3.764, 18.878], [-0.939, 0.352, 18.922], [-5.124, 6.037, 18.886], [-5.11, 1.497, 18.926], [-8.001, 3.759, 20.319], [-8.011, 6.02, 20.359], [-3.847, 4.892, 20.343], [-8.011, 1.509, 20.357], [-3.857, 0.375, 20.368], [-3.846, 2.633, 20.342], [-1.902, 3.749, 20.625], [-1.917, 6.028, 20.634], [-6.076, 4.893, 20.614], [-1.918, 1.507, 20.636], [-6.077, 0.369, 20.629], [-6.071, 2.636, 20.629], [-0.638, 4.893, 22.068], [-0.649, 0.372, 22.102], [-4.82, 6.02, 22.094], [-0.631, 2.629, 22.078], [-4.816, 1.499, 22.088], [-4.814, 3.764, 22.065], [-2.883, 4.9, 22.373], [-2.882, 0.365, 22.366], [-7.056, 6.021, 22.376], [-2.871, 2.632, 22.344], [-7.058, 1.5, 22.374], [-7.044, 3.764, 22.347], [-1.596, 6.02, 23.809], [-1.6, 1.509, 23.8], [-5.787, 0.378, 23.822], [-1.606, 3.758, 23.774], [-5.783, 2.633, 23.797], [-5.784, 4.877, 23.82], [-3.857, 6.03, 24.118], [-3.85, 1.519, 24.083], [-8.029, 0.374, 24.139], [-3.851, 3.747, 24.043], [-8.019, 2.624, 24.105], [-8.025, 4.876, 24.085]]}}], "notes_on_the_results": {"notes": ["in cell 1 the two interfaces together are rich in the semiconductor's anions, as the search could choose among a face's endings and add atoms; a real contact with fewer to draw on could have another barrier", "at electron barriers under 0.18 eV the Fermi level is inside r²SCAN's own conduction band, whose electrons may hold the barrier up", "the search could add or remove atoms at the chemical potentials given, as if from a reservoir, and the interface energy includes what that gained; had the two crystals been their only source, with pure elements left over, the same cells would give 1.44 J/m², or less if those elements reacted in turn", "the calculated gap is 0.2 to 0.4 eV narrower than the measured one"]}, "run_times": ["structure search with the learned potential PET-MAD, 4 runs (151 to 225 atoms): 1,327 to 2,672 s each on 16 vCPUs (AMD EPYC).", "r²SCAN relaxation in our DFT code (160 atoms): 162 s on 16 vCPUs (Intel Xeon).", "r²SCAN single point in our DFT code (160 atoms): 789 s on 16 vCPUs (Intel Xeon)."]}